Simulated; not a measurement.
{"formula": "V2OF5", "space_group": "P1", "property": "electric field gradients and quadrupole couplings", "method": {"name": "r²SCAN+U (U = 1 eV on V)", "program": "dft", "known_error": "In our tests on 74 crystals, none a known magnet or with a U, 83 quadrupole couplings lay typically 10% from the measured ones, but small ones can be far off, and in four salts with nearly degenerate d orbitals Fe's Mössbauer splittings were mostly 1.6 to 3 times too large."}, "notes": ["The gradients are for atoms at rest. Vzz is the tensor's principal value of largest size. A coupling is the size of eQVzz/h, for the isotope's tabulated quadrupole moment Q (Stone, IAEA, INDC(NDS)-0833, 2021). A site's number counts its element's sites in the structure's order.", "The gradients are those of the magnetic state, whose order, uneven filling of the orbitals or slight distortion can give a site a gradient or an asymmetry that the structure's symmetry forbids. Where it makes a site's atoms differ, the largest is given. An NQR line leaves out the hyperfine field of that order, which would split it.", "The remaining notes are on the crystal's structure and ground state.", "In our tests on five chlorides and bromides, the gap in r²SCAN with a U was up to 1.5 eV too narrow. We have tested no fluoride, whose gap may be several eV too narrow.", "r²SCAN+U can choose the wrong magnetic order, or give one to a crystal that really has none."], "caution": "Some of these results are doubtful; see the notes after them.", "structure": {"cell": {"a": 5.129, "b": 5.314, "c": 17.016, "alpha": 83.18, "beta": 81.44, "gamma": 61.36}, "sites": [["V", "1a", 0, 0, 0], ["V", "1a", 0.0961, 0.1155, 0.6254], ["V", "1a", 0.2469, 0.2189, 0.2487], ["V", "1a", 0.3525, 0.3464, 0.8773], ["V", "1a", 0.4588, 0.4937, 0.4916], ["V", "1a", 0.6115, 0.6313, 0.1297], ["V", "1a", 0.7535, 0.7042, 0.7445], ["V", "1a", 0.8666, 0.8468, 0.3757], ["O", "1a", 0.1825, 0.1751, 0.9618], ["O", "1a", 0.2485, 0.637, 0.4182], ["O", "1a", 0.5202, 0.8977, 0.186], ["O", "1a", 0.9835, 0.4401, 0.688], ["F", "1a", 0.0162, 0.0199, 0.2873], ["F", "1a", 0.0119, 0.3822, 0.1602], ["F", "1a", 0.1996, 0.7703, 0.5669], ["F", "1a", 0.2222, 0.8016, 0.0899], ["F", "1a", 0.2612, 0.6586, 0.9405], ["F", "1a", 0.2806, 0.2484, 0.5354], ["F", "1a", 0.4546, 0.0416, 0.811], ["F", "1a", 0.4583, 0.0719, 0.3399], ["F", "1a", 0.4578, 0.4307, 0.214], ["F", "1a", 0.4799, 0.9127, 0.6642], ["F", "1a", 0.5017, 0.5367, 0.7878], ["F", "1a", 0.699, 0.292, 0.0677], ["F", "1a", 0.7, 0.6903, 0.4641], ["F", "1a", 0.7228, 0.3098, 0.5817], ["F", "1a", 0.7374, 0.141, 0.9148], ["F", "1a", 0.7738, 0.7695, 0.0371], ["F", "1a", 0.7802, 0.1656, 0.4364], ["F", "1a", 0.9361, 0.5495, 0.3112], ["F", "1a", 0.9359, 0.9551, 0.714], ["F", "1a", 0.9634, 0.565, 0.8391]], "relaxed_in": "r²SCAN+U (U = 1 eV on V)", "starting_structure": "a calculated one from the Materials Project"}, "values": {"sites": {"V1": {"Vzz_1e21_V_per_m2": -0.94, "asymmetry": 0.98, "isotope": "51V", "quadrupole_coupling_size_MHz": 1.18, "highest_NQR_line_MHz": 0.227}, "V2": {"Vzz_1e21_V_per_m2": -10.9, "asymmetry": 0.11, "Vzz_axis": "along its bonds to F and O", "isotope": "51V", "quadrupole_coupling_size_MHz": 13.7, "highest_NQR_line_MHz": 2.94}, "V3": {"Vzz_1e21_V_per_m2": -10.9, "asymmetry": 0.09, "Vzz_axis": "along its bonds to F and O", "isotope": "51V", "quadrupole_coupling_size_MHz": 13.7, "highest_NQR_line_MHz": 2.93}, "V4": {"Vzz_1e21_V_per_m2": -10.9, "asymmetry": 0.15, "Vzz_axis": "along its bonds to F and O", "isotope": "51V", "quadrupole_coupling_size_MHz": 13.7, "highest_NQR_line_MHz": 2.92}, "V5": {"Vzz_1e21_V_per_m2": -1.23, "asymmetry": 0.72, "Vzz_axis": "at 81° to its shortest bond (to O)", "isotope": "51V", "quadrupole_coupling_size_MHz": 1.55, "highest_NQR_line_MHz": 0.314}, "V6": {"Vzz_1e21_V_per_m2": 0.66, "asymmetry": 0.58, "Vzz_axis": "at 49° to its shortest bond (to O)", "isotope": "51V", "quadrupole_coupling_size_MHz": 0.828, "highest_NQR_line_MHz": 0.171}, "V7": {"Vzz_1e21_V_per_m2": 1.09, "asymmetry": 0.85, "Vzz_axis": "at 14° to its shortest bond (to O)", "isotope": "51V", "quadrupole_coupling_size_MHz": 1.37, "highest_NQR_line_MHz": 0.272}, "V8": {"Vzz_1e21_V_per_m2": -10.5, "asymmetry": 0.17, "Vzz_axis": "along its bonds to F and O", "isotope": "51V", "quadrupole_coupling_size_MHz": 13.1, "highest_NQR_line_MHz": 2.81}, "O1": {"Vzz_1e21_V_per_m2": 0.35, "asymmetry": 0.89, "isotope": "17O", "quadrupole_coupling_size_MHz": 0.218, "highest_NQR_line_MHz": 0.059}, "O2": {"Vzz_1e21_V_per_m2": -0.83, "asymmetry": 0.77, "isotope": "17O", "quadrupole_coupling_size_MHz": 0.515, "highest_NQR_line_MHz": 0.141}, "O3": {"Vzz_1e21_V_per_m2": 0.44, "asymmetry": 0.74, "isotope": "17O", "quadrupole_coupling_size_MHz": 0.27, "highest_NQR_line_MHz": 0.075}, "O4": {"Vzz_1e21_V_per_m2": -0.67, "asymmetry": 0.41, "isotope": "17O", "quadrupole_coupling_size_MHz": 0.416, "highest_NQR_line_MHz": 0.121}, "F1": {"Vzz_1e21_V_per_m2": 10.3, "asymmetry": 0.23}, "F2": {"Vzz_1e21_V_per_m2": 10.7, "asymmetry": 0.1}, "F3": {"Vzz_1e21_V_per_m2": 11.4, "asymmetry": 0.08}, "F4": {"Vzz_1e21_V_per_m2": 11.7, "asymmetry": 0.25}, "F5": {"Vzz_1e21_V_per_m2": 11.6, "asymmetry": 0.3}, "F6": {"Vzz_1e21_V_per_m2": 11.1, "asymmetry": 0.12}, "F7": {"Vzz_1e21_V_per_m2": 9.81, "asymmetry": 0.42}, "F8": {"Vzz_1e21_V_per_m2": 9.69, "asymmetry": 0.25}, "F9": {"Vzz_1e21_V_per_m2": 11.3, "asymmetry": 0.34}, "F10": {"Vzz_1e21_V_per_m2": 11.7, "asymmetry": 0.3}, "F11": {"Vzz_1e21_V_per_m2": 11.6, "asymmetry": 0.09}, "F12": {"Vzz_1e21_V_per_m2": 10.3, "asymmetry": 0.22}, "F13": {"Vzz_1e21_V_per_m2": 10.8, "asymmetry": 0.33}, "F14": {"Vzz_1e21_V_per_m2": 9.89, "asymmetry": 0.41}, "F15": {"Vzz_1e21_V_per_m2": 11.3, "asymmetry": 0.2}, "F16": {"Vzz_1e21_V_per_m2": 10.3, "asymmetry": 0.24}, "F17": {"Vzz_1e21_V_per_m2": 10.5, "asymmetry": 0.12}, "F18": {"Vzz_1e21_V_per_m2": 9.68, "asymmetry": 0.23}, "F19": {"Vzz_1e21_V_per_m2": 10.7, "asymmetry": 0.13}, "F20": {"Vzz_1e21_V_per_m2": 10.8, "asymmetry": 0.29}}}, "ground_state": {"method": "r²SCAN+U", "program": "dft", "energy_above_hull_meV_per_atom": 0, "magnetic_order": "ferromagnetic", "kind_of_order_is_decided_in_this_method": false}, "notes_on_the_results": {"notes": ["By Löwdin's projections, V2's d orbitals hold 3.06 electrons, and dxy + dx²−y² − (dxz + dyz)/2 − dz² is −0.75, with z along the axis of Vzz; V3's d orbitals hold 3.06 electrons, and dxy + dx²−y² − (dxz + dyz)/2 − dz² is −0.74, with z along the axis of Vzz; V4's d orbitals hold 3.05 electrons, and dxy + dx²−y² − (dxz + dyz)/2 − dz² is −0.74, with z along the axis of Vzz. These counts move charge from anions to cations, so they compare only between sites with like neighbours, and to about 0.03 electron. A positive imbalance makes Vzz more positive, but uneven p orbitals, which aren't counted, often outweigh it.", "Where the asymmetry is near 1, Vzz's sign and axis say little.", "The remaining notes are on the crystal's structure and ground state.", "The magnetic order is undecided, since the lowest states are too close to rank with confidence.", "The electrons with a U may settle in several states, and this is the lowest that a search found in this cell."]}, "run_times": {"this_property": ["r²SCAN+U single point with electric field gradients (32 atoms, 112 k-points, spin-polarised): 7.5 min on 16 vCPUs (Intel Xeon).", "r²SCAN+U single point (32 atoms, 112 k-points, spin-polarised): 11 min on 16 vCPUs (Intel Xeon).", "Together these used 5.1 vCPU-hours."]}}